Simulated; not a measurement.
{"formula": "Na2AuO2", "space_group": "I4/mmm", "property": "magnetic ground state among collinear orders", "method": {"name": "r²SCAN", "program": "dft", "known_error": "On oxides and halides that come out as metals without a U in our tests, it told rightly whether a magnet has a net moment or is an antiferromagnet in 25 of 44, and gave moments to 32 of 38 that have no magnetic order. Its competing phases and elements may have used any of our builds. Put on one zero, their energies agreed within 0.13 meV per atom in nine of ten, but about one magnetic run in fifty ended in another state."}, "notes": ["The moments are spins alone, and a site's is that within a sphere whose radius is about 0.4 of its atom's shortest bond.", "The values with spin–orbit coupling rest on a further run, with no atom moved and the spins started along c. All the others leave it out.", "Without a U, r²SCAN can turn an insulating oxide or halide with moments into a metal.", "r²SCAN can give a metal moments that are too large, or that the real one lacks, and can choose the wrong order."], "caution": "Some of these results are doubtful; see the notes after them.", "values": {"magnetic_order": "ferromagnetic", "kind_of_order_is_decided_in_this_method": true, "net_moment_μB_per_formula_unit": 0.97, "magnetisation_T": 0.16, "site_moments_μB": {"Au": 0.23, "O": 0.33}, "spin_polarisation_at_fermi_level_percent": -91, "with_spin_orbit": {"sizes_of_spin_moments_μB": {"Au": 0.22, "O": 0.31}, "net_spin_moment_μB_per_formula_unit": 0.92}, "without_it_on_the_same_k_points": {"sizes_of_spin_moments_μB": {"Au": 0.24, "O": 0.33}, "net_spin_moment_μB_per_formula_unit": 1.0}, "list_of_orders": [{"order": "parallel spins", "energy_meV_per_magnetic_atom": 0}, {"order": "spins opposed in none of the Au–Au pairs at 3.37 Å and all at 6.86 Å", "energy_meV_per_magnetic_atom": 5.2}, {"order": "spins opposed in 1/4 of the Au–Au pairs at 3.37 Å and 1/4 at 6.86 Å", "energy_meV_per_magnetic_atom": 15.7}, {"order": "spins opposed in all of the Au–Au pairs at 3.37 Å and half at 6.86 Å", "energy_meV_per_magnetic_atom": 51}]}, "structure": {"cell": {"a": 3.368, "c": 12.874}, "sites": [["Na", "4e", 0, 0, 0.3322], ["Au", "2a", 0, 0, 0], ["O", "4e", 0, 0, 0.1501]], "relaxed_in": "r²SCAN", "starting_structure": "a calculated one from the Alexandria database"}, "ground_state": {"method": "r²SCAN", "program": "dft", "energy_above_hull_meV_per_atom": 69}, "notes_on_the_results": {"notes": ["By their coarse meshes of k-points, the list's energies can be several meV off.", "The polarisation is averaged over about 0.1 eV, and is negative since it favours the minority spin.", "This is the lowest state found from ten collinear starts. The list's distances and energies, per Au, are from rougher runs with fewer k-points, on the structure relaxed from parallel spins. With the two compared states relaxed and with the full k-points, the best other state lies 5.5 meV per Au higher. The list leaves out further states, from +54 up.", "It isn't a half-metal: the majority spin has a gap of 2.54 eV, but the Fermi level lies 0.12 eV below it."]}}